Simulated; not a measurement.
{"formula": "AgV2F12", "space_group": "P-1", "property": "one free layer's structure and bands, and the energy to peel it off the crystal", "method": {"name": "r²SCAN+rVV10, with HSE06 for the gap that is marked so", "program": "dft", "known_error": "Layers with moments or a Hubbard U are all but untested against measurement, and in our tests of r²SCAN+rVV10 on others its exfoliation energies lay within the wide scatter of measurements for three crystals and 35% under the one measurement for a fourth, the gaps of 11 monolayers were on average a fifth narrower than tunnelling spectra give on a substrate (which itself narrows them), and the ionisation energies of three dichalcogenides were within 0.15 eV of the usual values on a substrate, so that with the narrow gaps their affinities came out 0.4 to 0.6 eV too large, while wide-gap BN's ionisation energy was 1.5 eV too small. Those tests were all without HSE06."}, "notes": ["Here k is in the reciprocal vectors of the layer's cell.", "The layer's values leave out spin–orbit coupling.", "The free layer keeps the order of spins that it has within the crystal, and no other was tried.", "The shortest contact between the crystal's layers is F–F.", "The layer was relaxed with about 14 Å of vacuum between its images, keeping its symmetry, and wasn't tested for distortions or unstable vibrations. Its cell is converged to about 0.3% by its stress, with any steps made between relaxations in fixed cells.", "The space group and the ground state are the bulk crystal's, as are the sizes of the errors in the later notes, though their warnings about the method hold for the layer too.", "The remaining notes are on the crystal's structure and ground state.", "Without a U, the gap in r²SCAN+rVV10 of a compound with moments on an open d shell can be several times too narrow.", "r²SCAN+rVV10 can choose the wrong magnetic order, or give one to a crystal that really has none."], "caution": "Some of these results are doubtful; see the notes after them.", "values": {"exfoliation_energy_meV_per_Å2": 14.8, "exfoliation_energy_meV_per_atom": 23, "layer_band_gap_eV": 1.31, "layer_gap_is_direct": null, "layer_least_direct_gap_within_one_spin_eV": 1.4, "layer_least_direct_gap_at": "a point near k = (0.55, −0.23)", "layer_band_gap_hse06_eV": 3.03, "layer_ionisation_energy_eV": 9.08, "layer_electron_affinity_eV": 7.77, "layer_magnetic_order": "ferromagnetic", "layer_net_moment_μB_per_formula_unit": 1.0, "layer_thickness_between_outermost_nuclei_Å": 7.38, "layer_strain_when_freed_percent": {"least": -2.2, "greatest": 1.4}, "layer_spacing_in_the_crystal_Å": 8.3, "shortest_contact_between_layers_Å": 2.79}, "structure": {"free_layer": {"layer_group_in_its_standard_setting": "p-1", "cell": {"a": 4.847, "b": 5.296, "gamma": 116.76}, "columns": ["element", "x", "y", "height_Å", "moment_within_its_sphere_μB"], "atoms": [["Ag", 0.0, 0.0, 0.0, 0.59], ["V", 0.7313, 0.3969, -2.306, 0.01], ["V", 0.2687, 0.6031, 2.306, 0.01], ["F", 0.6744, 0.5568, -3.691, 0.0], ["F", 0.7639, 0.1285, -3.132, 0.0], ["F", 0.1246, 0.6178, -2.207, 0.0], ["F", 0.3287, 0.1994, -2.012, 0.01], ["F", 0.6894, 0.6643, -1.155, 0.09], ["F", 0.7723, 0.2344, -0.657, 0.08], ["F", 0.2277, 0.7656, 0.657, 0.08], ["F", 0.3106, 0.3357, 1.155, 0.09], ["F", 0.6713, 0.8006, 2.012, 0.01], ["F", 0.8754, 0.3822, 2.207, 0.0], ["F", 0.2361, 0.8714, 3.132, 0.0], ["F", 0.3256, 0.4432, 3.691, 0.0]], "relaxed_in": "r²SCAN+rVV10"}, "bulk_crystal": {"cell": {"a": 4.873, "b": 5.241, "c": 8.583, "alpha": 75.7, "beta": 87.54, "gamma": 64.85}, "sites": [["Ag", "1a", 0, 0, 0], ["V", "2i", 0.2379, 0.5244, 0.7252], ["F", "2i", 0.1464, 0.2603, 0.2699], ["F", "2i", 0.1914, 0.2914, 0.6307], ["F", "2i", 0.213, 0.2792, 0.9258], ["F", "2i", 0.2841, 0.7528, 0.5564], ["F", "2i", 0.2956, 0.7362, 0.8612], ["F", "2i", 0.3637, 0.6854, 0.2349]], "relaxed_in": "r²SCAN+rVV10", "starting_structure": "a guess, made by putting other elements into another crystal's structure, and relaxing or resizing it with learned potentials"}}, "ground_state": {"method": "r²SCAN+rVV10", "program": "dft", "energy_above_hull_meV_per_atom": 0, "magnetic_order": "ferromagnetic", "kind_of_order_is_decided_in_this_method": false}, "notes_on_the_results": {"notes": ["The layer's gap comes out indirect, with its valence top at k = (0.5, 0) and its conduction bottom at a point near k = (0.5, −0.26), but by under 0.1 eV, too little for the method to settle.", "In HSE06, by the DFT code, at the same positions and without spin–orbit coupling, the layer's gap is 3.03 eV. The crystal's gap in HSE06 is 3.02 eV.", "The remaining notes are on the crystal's structure and ground state.", "The magnetic order is undecided, since the lowest states are too close to rank with confidence."]}, "run_times": {"this_property": ["r²SCAN+rVV10 single point, 10 runs (15 atoms, spin-polarised): from 8 s (25 k-points, cell with vacuum) to 18 s (100 k-points) on 16 vCPUs (AMD EPYC), summing to 2.0 min.", "r²SCAN+rVV10 relaxation in a fixed cell, 9 runs (15 atoms, 25 k-points, spin-polarised, cell with vacuum): from 15 s (6 steps) to 24 s (8 steps) on 16 vCPUs (AMD EPYC), summing to 2.6 min.", "r²SCAN+rVV10 single point with band energies, 2 runs (15 atoms, 25 k-points, spin-polarised, cell with vacuum): 21 s (bands at 58 k-points) and 30 s (bands at 85 k-points) on 16 vCPUs (AMD EPYC).", "HSE06 single point with band energies (15 atoms, 20 k-points, bands at 4 k-points, spin-polarised, cell with vacuum): 41 s on 32 vCPUs (AMD EPYC).", "HSE06 single point with band energies (15 atoms, 40 k-points, bands at 4 k-points, spin-polarised): 52 s on 16 vCPUs (AMD EPYC).", "Together these used 2.0 vCPU-hours."]}}